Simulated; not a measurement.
{"formula": "C15H12BrNO2S", "space_group": "P-1", "property": "relaxed structure and formation energy", "method": {"name": "r²SCAN+rVV10", "program": "dft", "known_error": "On molecular and organic crystals with hydrogen in our tests, none with a Hubbard U, it put 14 formation energies 0.1 eV per atom below their measured enthalpies, and made volumes 5% too small, on average. Its competing phases and elements may have used any of our builds. Put on one zero, their energies agreed within 0.13 meV per atom in nine of ten, but about one magnetic run in fifty ended in another state."}, "notes": ["The hull is built from a list of measured and predicted phases of these elements, in the same method. Most of those were relaxed by a learned potential and then loosely by DFT, which in a few left the potential's cell as it was.", "The formation energy leaves out zero-point energy, which matters with so much hydrogen.", "The cohesive energy is relative to free atoms, and not to free molecules.", "An organic compound can lie far above the hull and still keep, since its bonds change only over high barriers.", "The groups are judged by their atoms' distances, and leave out bonds to metals.", "A label such as C1 counts that element's sites, in the structure's order.", "The formation energy is relative to graphite, H₂ molecules, O₂ molecules, N₂ molecules, orthorhombic S₈ and solid Br₂.", "Our list of phases has no other structure of this formula, so none was compared.", "In a crystal of molecules, the gap in r²SCAN+rVV10 was typically 35 to 45% narrower than by G₀W₀ in our tests."], "structure": {"cell": {"a": 7.587, "b": 7.792, "c": 12.791, "alpha": 88.38, "beta": 86.61, "gamma": 62.69}, "sites": [["C", "2i", 0.0274, 0.1295, 0.1762], ["C", "2i", 0.0591, 0.2478, 0.1022], ["C", "2i", 0.0622, 0.689, 0.9819], ["C", "2i", 0.1178, 0.9296, 0.8325], ["C", "2i", 0.1365, 0.4549, 0.6403], ["C", "2i", 0.2136, 0.742, 0.9914], ["C", "2i", 0.2239, 0.249, 0.5971], ["C", "2i", 0.2392, 0.8642, 0.9166], ["C", "2i", 0.2659, 0.7472, 0.5201], ["C", "2i", 0.2939, 0.5076, 0.6698], ["C", "2i", 0.3393, 0.6725, 0.0806], ["C", "2i", 0.3504, 0.63, 0.6151], ["C", "2i", 0.3917, 0.3037, 0.8379], ["C", "2i", 0.4084, 0.4308, 0.7598], ["C", "2i", 0.4497, 0.5061, 0.2283], ["H", "2i", 0.0371, 0.6026, 0.0428], ["H", "2i", 0.0426, 0.5582, 0.5831], ["H", "2i", 0.0408, 0.4667, 0.71], ["H", "2i", 0.1059, 0.2086, 0.5866], ["H", "2i", 0.1358, 0.0271, 0.7761], ["H", "2i", 0.1563, 0.8947, 0.5409], ["H", "2i", 0.1767, 0.2884, 0.1094], ["H", "2i", 0.1928, 0.6834, 0.4754], ["H", "2i", 0.3026, 0.2365, 0.5211], ["H", "2i", 0.3268, 0.145, 0.651], ["H", "2i", 0.3513, 0.9117, 0.924], ["H", "2i", 0.3813, 0.7553, 0.4682], ["O", "2i", 0.281, 0.2313, 0.845], ["O", "2i", 0.4744, 0.7406, 0.0822], ["N", "2i", 0.3221, 0.5563, 0.1505], ["S", "2i", 0.4571, 0.3501, 0.3279], ["Br", "2i", 0.1908, 0.041, 0.2928]], "relaxed_in": "r²SCAN+rVV10", "before_relaxation": {"source": "a measured one from the Crystallography Open Database", "space_group": "P-1", "cell": {"a": 7.692, "b": 7.949, "c": 13.31, "alpha": 86.42, "beta": 87.5, "gamma": 63}, "sites": [["C", "2i", 0.0297, 0.1212, 0.1735], ["C", "2i", 0.0589, 0.2389, 0.1019], ["C", "2i", 0.0614, 0.6951, 0.9797], ["C", "2i", 0.1148, 0.9328, 0.835], ["C", "2i", 0.1347, 0.4672, 0.649], ["C", "2i", 0.2119, 0.7436, 0.99], ["C", "2i", 0.2147, 0.2759, 0.6023], ["C", "2i", 0.2362, 0.8651, 0.9169], ["C", "2i", 0.2685, 0.749, 0.5293], ["C", "2i", 0.2946, 0.5149, 0.6777], ["C", "2i", 0.3371, 0.671, 0.078], ["C", "2i", 0.3505, 0.6332, 0.6244], ["C", "2i", 0.3944, 0.3082, 0.8424], ["C", "2i", 0.4089, 0.4364, 0.7664], ["C", "2i", 0.4513, 0.5047, 0.2227], ["H", "2i", 0.0419, 0.6167, 0.0289], ["H", "2i", 0.0495, 0.5642, 0.6015], ["H", "2i", 0.0575, 0.467, 0.7085], ["H", "2i", 0.1104, 0.2435, 0.5942], ["H", "2i", 0.1308, 0.014, 0.7863], ["H", "2i", 0.138, 0.8444, 0.5421], ["H", "2i", 0.1584, 0.2731, 0.1086], ["H", "2i", 0.2665, 0.6687, 0.4789], ["H", "2i", 0.273, 0.2818, 0.5377], ["H", "2i", 0.3113, 0.1817, 0.6455], ["H", "2i", 0.3346, 0.9008, 0.9233], ["H", "2i", 0.3484, 0.8081, 0.506], ["O", "2i", 0.2854, 0.2376, 0.85], ["O", "2i", 0.4716, 0.7383, 0.0794], ["N", "2i", 0.3216, 0.5563, 0.1456], ["S", "2i", 0.4569, 0.3496, 0.3205], ["Br", "2i", 0.1956, 0.0268, 0.287]]}}, "values": {"formation_energy_eV_per_atom": -0.12, "energy_above_hull_meV_per_atom": 233, "cohesive_energy_eV_per_atom": 5.08, "band_gap_eV": 2.34, "gap_is_direct": true, "least_direct_gap_eV": 2.34, "density_g_per_cm3": 1.73, "volume_Å3_per_atom": 10.48, "magnetic_order": "none", "covalent_groups_of_non_metals_per_formula_unit": {"C15H12BrNO2S": 1}, "dimensions_of_bonding": 0, "is_polar": false, "nearest_neighbours_Å": {"C–H": 1.08, "C–O": 1.21, "C–N": 1.3, "C–C": 1.37, "C–S": 1.72, "C–Br": 1.9}, "neighbours": {"C1": "2 C at 1.39 Å (122° apart) and 1 Br at 1.90 Å", "C2, C3, C4 and C8": "1 H at 1.08 Å and 2 C at 1.38 to 1.40 Å (C–C–C 118 to 121°)", "C5": "2 H at 1.09 Å (107° apart) and 2 C at 1.50 and 1.53 Å (C–C–C 112°)", "C6, C10 and C14": "3 C at 1.37 to 1.50 Å", "C7 and C9": "3 H at 1.09 Å and 1 C at 1.49 to 1.53 Å", "C11": "1 N at 1.30 Å, 1 O at 1.35 Å and 1 C at 1.46 Å", "C12": "2 C at 1.37 and 1.49 Å (129° apart) and 1 S at 1.74 Å", "C13": "2 O at 1.21 and 1.41 Å and 1 C at 1.43 Å", "C15": "1 N at 1.35 Å, 1 C at 1.39 Å (N–C–C 126°) and 1 S at 1.72 Å", "H1, H2, H3, H4, H5, H6, H7, H8, H9, H10, H11 and H12": "1 C at 1.08 to 1.09 Å", "O1": "1 C at 1.21 Å", "O2": "2 C at 1.35 and 1.41 Å (123° apart)", "N": "2 C at 1.30 and 1.35 Å (115° apart)", "S": "2 C at 1.72 and 1.74 Å (92° apart)", "Br": "1 C at 1.90 Å"}, "lowest_mixture_of_other_formulas": [{"formula": "C", "share_of_atoms": 0.438}, {"formula": "H2O", "space_group": "R-3", "share_of_atoms": 0.188, "formation_energy_eV_per_atom": -1.067, "structure_is_from": "the Materials Project"}, {"formula": "NH4Br", "space_group": "P-43m", "share_of_atoms": 0.188, "formation_energy_eV_per_atom": -0.6, "structure_is_from": "the Materials Project"}, {"formula": "CH4", "space_group": "I-43m", "share_of_atoms": 0.156, "formation_energy_eV_per_atom": -0.258, "structure_is_from": "the Materials Project"}, {"formula": "S", "share_of_atoms": 0.031}], "energy_above_that_mixture_meV_per_atom": 233}, "measured": ["Measured at an unlisted temperature: a = 7.692 Å, b = 7.949 Å, c = 13.310 Å, α = 86.42°, β = 87.50° and γ = 63.00° (Mugnaini et al., RSC Adv., 2014; COD 7239387). The relaxed volume is 7.3% smaller. In the measured cell, the relaxed fractional coordinates put every atom but H within 0.21 Å of its measured place, and every H within 0.65 Å. A measured place of H is often rough, above all where it was found with X-rays, which hardly see H and put it too near the atom that it is bonded to."], "notes_on_the_results": {"notes": ["DFT reaches this structure both by itself and after a learned potential has taken the relaxation's first steps. No distortion of lower symmetry was looked for, except any that an order of spins or orbitals brings, so the crystal may be unstable against one.", "Its volume ends 7% smaller than in the measured structure from which it began. The calculation leaves out thermal and zero-point expansion.", "The strongest bonds, judged by their lengths, form separate C₁₅H₁₂O₂NSBr groups, and the shortest contact between those is H–H at 2.21 Å. Between atoms other than H it is C–O at 3.13 Å.", "No moments survive from a start with parallel spins.", "The band gap is direct, at the zone-boundary point k = (0.5, 0.5, 0.5). The valence bands are as high at the zone-boundary point k = (0.5, 0.5, 0), to within 0.01 eV. Here k is in the reciprocal axes of the conventional cell."]}, "run_times": {"relaxation_and_ground_state": ["The learned potential PET-MAD, first guess at the structure, which DFT may not use (64 atoms): 43 s on 4 vCPUs (AMD EPYC).", "r²SCAN+rVV10 single point, 2 runs (64 atoms, 18 k-points, spin-polarised): 18 to 24 s each on 16 vCPUs (Intel Xeon).", "r²SCAN+rVV10 relaxation, 5 runs (64 atoms): from 8 s (18 k-points, 2 steps) to 2.0 min (18 k-points, 15 steps) on 16 vCPUs, summing to 3.7 min.", "r²SCAN+rVV10 single point with band energies, 2 runs (64 atoms, 18 k-points): 13 s (bands at 31 k-points) and 52 s (bands at 96 k-points) on 16 vCPUs.", "Together these used 91 vCPU-minutes."]}}